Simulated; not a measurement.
{"formula": "FeSb", "space_group": "P6_3/mmc", "property": "surface energy and work function", "of": {"face": "(1 1 -2 2)", "termination": "half a plane of Fe, with Sb at 0.77 Å, Fe at 1.56 Å and Sb at 2.35 Å beneath it as cut"}, "method": {"name": "r²SCAN on a slab", "program": "dft", "known_error": "In our r²SCAN tests on four faces of Fe and Ni, work functions were 0.25 to 1.0 eV too low, and Fe's mean surface energy matched measurement; other magnets' are untested."}, "notes": ["The slab was started in the crystal's magnetic order, and no other was tried at the face.", "The surface stress is rough: in our test on one face of a metal, it went from 0.8 to 1.9 N/m with the mesh and the thickness.", "The moments are sizes, for each element's outermost atoms, however deep those lie. Each is within a sphere whose radius is about 0.4 of its atom's shortest bond, so a change in that bond at the face changes the value by that alone.", "The cut leaves half of one plane on each side, and a face that ends in a whole plane can have very different values.", "The cut breaks 21.5 Fe–Sb (2.66 to 2.70 Å) and 4.3 Fe–Fe (2.55 Å) bonds per nm², for the two new faces together.", "The slab is bare and stoichiometric. A learned potential (PET-OMat) chose its cut and starting positions, from which r²SCAN relaxed it. A reconstruction may have been missed, and no other thickness was tried.", "The values leave out spin–orbit coupling.", "The remaining notes are on the crystal's structure and ground state.", "r²SCAN puts the magnetic metals Cr, Fe and Co too low in energy beside many of their compounds, so one that has been made can seem unstable, most of all where that element is among its competing phases.", "r²SCAN can give a metal moments that are too large, or that the real one lacks, and can choose the wrong order."], "caution": "Some of these results are doubtful; see the notes after them.", "structure": {"cell": {"a": 4.087, "c": 5.106}, "sites": [["Fe", "2a", 0, 0, 0], ["Sb", "2c", "1/3", "2/3", 0.25]], "relaxed_in": "r²SCAN", "starting_structure": "a calculated one from the Materials Project", "slab": {"atoms": 64, "thickness_A": 12.7, "surface_cell": {"a": 7.15, "b": 13.03, "gamma": 90.0}}}, "values": {"surface_energy_J_per_m2": 0.65, "work_function_eV": 4.54, "tensile_surface_stress_averaged_over_directions_N_per_m": 0.0, "outer_atoms_move_out_from_slab_middle_A": {"Fe": -2.21}, "moment_within_spheres_of_topmost_atoms_μB": {"Fe": 2.42}, "their_moment_within_spheres_in_the_crystal_μB": {"Fe": 2.51}}, "ground_state": {"method": "r²SCAN", "program": "dft", "energy_above_hull_meV_per_atom": 90, "magnetic_order": "antiferromagnetic"}, "notes_on_the_results": {"notes": ["Relaxing forms new Fe–Fe bonds of 2.63 Å in place of severed ones.", "It moves Fe atoms by up to 2.4 Å, so the values are of a face that has rearranged, and may no longer end as it was cut.", "The remaining notes are on the crystal's structure and ground state.", "A non-collinear magnetic order, of which none was calculated, is likely to be lower.", "In its magnetic order, a distortion strains the crystal by up to 1.0% and shifts atoms by up to 0.04 Å, which is averaged out in the structure that is given."]}, "run_times": {"this_property": ["The learned potential PET-OMat, first guess at the structure, which DFT may not use (16 atoms): 11 s on 4 vCPUs (AMD EPYC).", "The learned potential PET-OMat, screening and relaxations of candidate slabs, 3 runs (at most 96 atoms): from 54 s (1 face) to 2.1 min (9 faces) on 16 vCPUs, summing to 4.2 min.", "r²SCAN relaxation in a fixed cell, 3 runs (spin-polarised, cell with vacuum): from 30 min (32 atoms, 40 k-points, 10 steps) to 78 min (64 atoms, 18 k-points, 5 steps) on 16 vCPUs, summing to 2.7 h.", "r²SCAN relaxation in a fixed cell (48 atoms, 30 k-points, spin-polarised, cell with vacuum, 6 steps): 4.7 h on 32 vCPUs (Intel Xeon).", "r²SCAN single point (64 atoms, 40 k-points, spin-polarised, cell with vacuum): 38 min on 32 vCPUs (AMD EPYC).", "r²SCAN single point, 6 runs (spin-polarised): from 80 s (16 atoms, 728 k-points) to 86 min (48 atoms, 56 k-points, cell with vacuum) on 16 vCPUs (AMD EPYC), summing to 2.4 h.", "r²SCAN relaxation in a fixed cell, with its SCF unconverged (48 atoms, 30 k-points, spin-polarised, cell with vacuum, 1 step): 1.7 h on 16 vCPUs (Intel Xeon).", "Together these used 280 vCPU-hours.", "These runs were for 4 cuts of its faces together."]}}